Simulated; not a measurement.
{"formula": "Nb2Ru3In", "space_group": "P4/mmm", "property": "plasma frequency and Fermi velocity", "method": {"name": "r²SCAN", "program": "The DFT code and BoltzTraP2 26.3.1", "known_error": "In our tests on 28 metals, its plasma frequencies missed the measured ones by 13% in the median and were mostly too high, most of all in the magnets Fe and FeSn, at 1.7 and 2.6 times the measured."}, "notes": ["BoltzTraP2 interpolated the bands from 720 irreducible k-points. The sums over the Fermi surface are at 300 K, without spin–orbit coupling. The plasma frequency is Drude's, unscreened. All electrons are taken to have one mean free path λ, which isn't calculated. Correlations that make electrons heavier are left out.", "These are the figures of the magnetic order that is given, and can change much with that order."], "caution": "The crystal's structure or ground state is in some doubt; see the notes after the results.", "values": {"plasma_frequency_eV": 3.17, "rms_fermi_velocity_1e5_m_per_s": 3.11, "resistivity_times_mean_free_path_1e-16_ohm_m2": 17.0, "lowest_plasma_frequency_eV": 0.65, "highest_plasma_frequency_eV": 3.86, "resistivity_times_mean_free_path_along_best_axis_1e-16_ohm_m2": 11.6, "resistivity_times_mean_free_path_along_worst_axis_1e-16_ohm_m2": 213}, "structure": {"cell": {"a": 3.185, "c": 9.479}, "sites": [["Nb", "2g", 0, 0, 0.1657], ["Ru", "1c", 0.5, 0.5, 0], ["Ru", "2h", 0.5, 0.5, 0.3192], ["In", "1b", 0, 0, 0.5]], "relaxed_in": "r²SCAN", "starting_structure": "a calculated one from the Alexandria database"}, "ground_state": {"method": "r²SCAN", "program": "dft", "energy_above_hull_meV_per_atom": 45, "magnetic_order": "antiferromagnetic", "kind_of_order_is_decided_in_this_method": false}, "notes_on_the_results": {"notes": ["The plasma frequency is 3.86 eV in the ab plane and 0.65 along c, with a root mean square of 3.17. On their own k-mesh, these sums have 0.64 states per eV and atom at the Fermi level.", "The resistivity times λ is 11.6 × 10⁻¹⁶ Ω m² in the ab plane and 213 along c, with a harmonic mean of 17.0.", "The remaining notes are on the crystal's structure and ground state.", "The magnetic order is undecided, since the lowest states are too close to rank with confidence. DFT often gives a metal weak moments that the real one lacks, so this one's may not be real.", "The ground state leaves out spin–orbit coupling, which is strong on Ru, and can change or remove the moments, and with them the order and any gap."]}, "run_times": {"this_property": ["r²SCAN single point with band energies, 8 runs (12 atoms, 484 k-points, spin-polarised): from 16 s (bands at 57 k-points) to 40 s (bands at 320 k-points) on 16 vCPUs (AMD EPYC), summing to 4.0 min.", "BoltzTraP2, band interpolation and Boltzmann transport, 4 runs (12 atoms, 26 bands): from 6 s (57 irreducible k-points) to 11 s (720 irreducible k-points) on 4 vCPUs (AMD EPYC), summing to 30 s.", "Together these used 67 vCPU-minutes."]}}